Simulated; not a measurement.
{"formula": "C17H20N2", "space_group": "P2_1", "property": "electric field gradients and quadrupole couplings", "method": {"name": "r²SCAN+rVV10", "program": "dft", "known_error": "In our tests on 74 crystals, 83 quadrupole couplings of various elements lay typically 10% from the measured ones, and within 25% four times in five, though small ones can be far off."}, "notes": ["The gradients are for atoms at rest. Vzz is the tensor's principal value of largest size. A coupling is the size of eQVzz/h, for the isotope's tabulated quadrupole moment Q (Stone, IAEA, INDC(NDS)-0833, 2021). A site's number counts its element's sites in the structure's order.", "Our tests had no ²H, and no ¹⁴N in a molecule. Where water or a CH₃, NH₃ or NH₄ group turns, a measured coupling is an average, and can be far smaller.", "The remaining notes are on the crystal's structure and ground state.", "In a crystal of molecules, the gap in r²SCAN+rVV10 was typically 35 to 45% narrower than by G₀W₀ in our tests."], "caution": "Some of these results are doubtful; see the notes after them.", "values": {"sites": {"C1": {"Vzz_1e21_V_per_m2": 1.76, "asymmetry": 0.41}, "C2": {"Vzz_1e21_V_per_m2": 3.3, "asymmetry": 0.07}, "C3": {"Vzz_1e21_V_per_m2": 3.23, "asymmetry": 0.3}, "C4": {"Vzz_1e21_V_per_m2": 3.17, "asymmetry": 0.18}, "C5": {"Vzz_1e21_V_per_m2": 0.52, "asymmetry": 0.27}, "C6": {"Vzz_1e21_V_per_m2": 1.95, "asymmetry": 0.47}, "C7": {"Vzz_1e21_V_per_m2": 1.75, "asymmetry": 0.46}, "C8": {"Vzz_1e21_V_per_m2": 1.81, "asymmetry": 0.49}, "C9": {"Vzz_1e21_V_per_m2": -2.7, "asymmetry": 0.81}, "C10": {"Vzz_1e21_V_per_m2": 3.05, "asymmetry": 0.08}, "C11": {"Vzz_1e21_V_per_m2": 2.99, "asymmetry": 0.16}, "C12": {"Vzz_1e21_V_per_m2": 2.94, "asymmetry": 0.18}, "C13": {"Vzz_1e21_V_per_m2": 2.8, "asymmetry": 0.35}, "C14": {"Vzz_1e21_V_per_m2": 3.06, "asymmetry": 0.09}, "C15": {"Vzz_1e21_V_per_m2": 2.99, "asymmetry": 0.17}, "C16": {"Vzz_1e21_V_per_m2": 2.85, "asymmetry": 0.1}, "C17": {"Vzz_1e21_V_per_m2": 2.77, "asymmetry": 0.24}, "H1": {"Vzz_1e21_V_per_m2": 2.86, "asymmetry": 0.03, "isotope": "2H", "quadrupole_coupling_size_MHz": 0.198, "highest_NQR_line_MHz": 0.15}, "H2": {"Vzz_1e21_V_per_m2": 2.82, "asymmetry": 0.03, "isotope": "2H", "quadrupole_coupling_size_MHz": 0.195, "highest_NQR_line_MHz": 0.148}, "H3": {"Vzz_1e21_V_per_m2": 2.81, "asymmetry": 0.07, "isotope": "2H", "quadrupole_coupling_size_MHz": 0.194, "highest_NQR_line_MHz": 0.149}, "H4": {"Vzz_1e21_V_per_m2": 2.58, "asymmetry": 0.07, "isotope": "2H", "quadrupole_coupling_size_MHz": 0.179, "highest_NQR_line_MHz": 0.137}, "H5": {"Vzz_1e21_V_per_m2": 2.84, "asymmetry": 0.02, "isotope": "2H", "quadrupole_coupling_size_MHz": 0.196, "highest_NQR_line_MHz": 0.148}, "H6": {"Vzz_1e21_V_per_m2": 2.92, "asymmetry": 0.09, "isotope": "2H", "quadrupole_coupling_size_MHz": 0.202, "highest_NQR_line_MHz": 0.156}, "H7": {"Vzz_1e21_V_per_m2": 2.79, "asymmetry": 0.02, "isotope": "2H", "quadrupole_coupling_size_MHz": 0.193, "highest_NQR_line_MHz": 0.146}, "H8": {"Vzz_1e21_V_per_m2": 2.53, "asymmetry": 0.03, "isotope": "2H", "quadrupole_coupling_size_MHz": 0.175, "highest_NQR_line_MHz": 0.133}, "H9": {"Vzz_1e21_V_per_m2": 2.83, "asymmetry": 0.06, "isotope": "2H", "quadrupole_coupling_size_MHz": 0.196, "highest_NQR_line_MHz": 0.15}, "H10": {"Vzz_1e21_V_per_m2": 2.65, "asymmetry": 0.08, "isotope": "2H", "quadrupole_coupling_size_MHz": 0.183, "highest_NQR_line_MHz": 0.141}, "H11": {"Vzz_1e21_V_per_m2": 2.93, "asymmetry": 0.09, "isotope": "2H", "quadrupole_coupling_size_MHz": 0.203, "highest_NQR_line_MHz": 0.157}, "H12": {"Vzz_1e21_V_per_m2": 2.65, "asymmetry": 0.07, "isotope": "2H", "quadrupole_coupling_size_MHz": 0.183, "highest_NQR_line_MHz": 0.14}, "H13": {"Vzz_1e21_V_per_m2": 2.84, "asymmetry": 0.05, "isotope": "2H", "quadrupole_coupling_size_MHz": 0.196, "highest_NQR_line_MHz": 0.15}, "H14": {"Vzz_1e21_V_per_m2": 2.9, "asymmetry": 0.05, "isotope": "2H", "quadrupole_coupling_size_MHz": 0.201, "highest_NQR_line_MHz": 0.153}, "H15": {"Vzz_1e21_V_per_m2": 2.74, "asymmetry": 0.06, "isotope": "2H", "quadrupole_coupling_size_MHz": 0.19, "highest_NQR_line_MHz": 0.145}, "H16": {"Vzz_1e21_V_per_m2": 2.87, "asymmetry": 0.07, "isotope": "2H", "quadrupole_coupling_size_MHz": 0.198, "highest_NQR_line_MHz": 0.152}, "H17": {"Vzz_1e21_V_per_m2": 2.86, "asymmetry": 0.07, "isotope": "2H", "quadrupole_coupling_size_MHz": 0.197, "highest_NQR_line_MHz": 0.151}, "H18": {"Vzz_1e21_V_per_m2": 2.76, "asymmetry": 0.09, "isotope": "2H", "quadrupole_coupling_size_MHz": 0.191, "highest_NQR_line_MHz": 0.147}, "H19": {"Vzz_1e21_V_per_m2": 2.77, "asymmetry": 0.07, "isotope": "2H", "quadrupole_coupling_size_MHz": 0.191, "highest_NQR_line_MHz": 0.147}, "H20": {"Vzz_1e21_V_per_m2": 2.75, "asymmetry": 0.09, "isotope": "2H", "quadrupole_coupling_size_MHz": 0.19, "highest_NQR_line_MHz": 0.147}, "N1": {"Vzz_1e21_V_per_m2": -8.25, "asymmetry": 0.07, "Vzz_axis": "at 50° to its shortest bond (to C)", "isotope": "14N", "quadrupole_coupling_size_MHz": 4.08, "highest_NQR_line_MHz": 3.13}, "N2": {"Vzz_1e21_V_per_m2": -10.4, "asymmetry": 0.03, "Vzz_axis": "at 84° to its shortest bond (to C)", "isotope": "14N", "quadrupole_coupling_size_MHz": 5.16, "highest_NQR_line_MHz": 3.9}}}, "structure": {"cell": {"a": 8.474, "b": 5.972, "c": 13.293, "beta": 90.31}, "sites": [["C", "2a", 0.028, 0, 0.3054], ["C", "2a", 0.0613, 0.8364, 0.3781], ["C", "2a", 0.0641, 0.4535, 0.7842], ["C", "2a", 0.093, 0.2135, 0.3194], ["C", "2a", 0.1235, 0.0571, 0.9655], ["C", "2a", 0.1574, 0.8816, 0.4595], ["C", "2a", 0.1907, 0.2616, 0.4], ["C", "2a", 0.2008, 0.24, 0.9034], ["C", "2a", 0.2275, 0.0953, 0.4722], ["C", "2a", 0.3069, 0.6475, 0.1686], ["C", "2a", 0.3515, 0.9683, 0.6285], ["C", "2a", 0.373, 0.3643, 0.5756], ["C", "2a", 0.3742, 0.2009, 0.8814], ["C", "2a", 0.3841, 0.8486, 0.1892], ["C", "2a", 0.3892, 0.4747, 0.1225], ["C", "2a", 0.4524, 0.0014, 0.9029], ["C", "2a", 0.4583, 0.374, 0.8357], ["H", "2a", 0.0086, 0.6718, 0.3702], ["H", "2a", 0.0002, 0.1006, 0.9785], ["H", "2a", 0.0655, 0.3445, 0.2653], ["H", "2a", 0.0853, 0.5992, 0.8334], ["H", "2a", 0.1257, 0.8983, 0.9248], ["H", "2a", 0.1753, 0.7526, 0.5155], ["H", "2a", 0.1822, 0.0329, 0.038], ["H", "2a", 0.1938, 0.3993, 0.9453], ["H", "2a", 0.1835, 0.6285, 0.1877], ["H", "2a", 0.2438, 0.9324, 0.6709], ["H", "2a", 0.2369, 0.4294, 0.4073], ["H", "2a", 0.2771, 0.4569, 0.6121], ["H", "2a", 0.3212, 0.9841, 0.2257], ["H", "2a", 0.3308, 0.3173, 0.1062], ["H", "2a", 0.3949, 0.8132, 0.595], ["H", "2a", 0.3916, 0.8652, 0.9402], ["H", "2a", 0.3983, 0.5303, 0.8184], ["H", "2a", 0.4402, 0.0292, 0.6812], ["H", "2a", 0.409, 0.4551, 0.5084], ["H", "2a", 0.4738, 0.3594, 0.6266], ["N", "2a", 0.1148, 0.2592, 0.8084], ["N", "2a", 0.3264, 0.1372, 0.5514]], "relaxed_in": "r²SCAN+rVV10", "starting_structure": "a measured one from the Crystallography Open Database"}, "ground_state": {"method": "r²SCAN+rVV10", "program": "dft", "energy_above_hull_meV_per_atom": 149, "magnetic_order": "none"}, "notes_on_the_results": {"notes": ["By Löwdin's projections, N1's p orbital along the axis of Vzz holds 1.58 electrons, and the two across it 1.16 each on average; N2's p orbital along the axis of Vzz holds 1.62 electrons, and the two across it 1.16 each on average. These counts move charge from anions to cations, so they compare only between sites with like neighbours, and to about 0.03 electron. In our tests such counts followed large changes of a gradient, but not always those of about 10%.", "Where the asymmetry is near 1, Vzz's sign and axis say little.", "The remaining notes are on the crystal's structure and ground state.", "Its volume ends 5% smaller than in the measured structure from which it began. The calculation leaves out thermal and zero-point expansion."]}, "run_times": {"this_property": ["r²SCAN+rVV10 single point with electric field gradients (78 atoms, 60 k-points): 47 s on 16 vCPUs (Intel Xeon).", "r²SCAN+rVV10 single point (78 atoms, 60 k-points): 82 s on 16 vCPUs (Intel Xeon).", "Together these used 34 vCPU-minutes."]}}